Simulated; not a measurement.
{"formula": "Sc6CS2", "space_group": "P2_1/c", "property": "relaxed structure and formation energy", "method": {"name": "r²SCAN", "program": "dft", "known_error": "On compounds other than oxides and halides in our tests, it missed measured formation enthalpies by 0.06 eV per atom and volumes by 1.6% on average. Its competing phases and elements may have used any of our builds. Put on one zero, their energies agreed within 0.13 meV per atom in nine of ten, but about one magnetic run in fifty ended in another state."}, "notes": ["A learned potential took the relaxation's first steps, and DFT finished it. No distortion of lower symmetry was looked for, except any that an order of spins or orbitals brings, so the crystal may be unstable against one.", "The hull is built from a list of measured and predicted phases of these elements, in the same method. Most of those were relaxed by a learned potential and then loosely by DFT, which in a few left the potential's cell as it was.", "In our tests the cohesive energies of 22 transition metals missed by 0.4 eV per atom on average, and a compound carries its elements' errors in proportion.", "The states at the Fermi level are averaged over about 0.1 eV.", "A label such as Sc1 counts that element's sites, in the structure's order.", "The formation energy is relative to hcp Sc (ferromagnetic in r²SCAN, unlike the real metal; the moments lower that metal by about 40 meV per Sc atom), graphite and orthorhombic S₈.", "Our list of phases has no other structure of this formula, so none was compared."], "caution": "Some of these results are doubtful; see the notes after them.", "values": {"formation_energy_eV_per_atom": -1.1, "energy_above_hull_meV_per_atom": 85, "cohesive_energy_eV_per_atom": 5.29, "band_gap_eV": 0.0, "states_at_fermi_level_per_eV_per_atom": 0.78, "unenhanced_sommerfeld_coefficient_mJ_per_K2_per_mol_of_atoms": 1.84, "density_g_per_cm3": 3.41, "volume_Å3_per_atom": 18.7, "magnetic_order": "ferromagnetic", "kind_of_order_is_decided_in_this_method": false, "net_moment_μB_per_formula_unit": 0.68, "dimensions_of_bonding": 3, "is_polar": false, "nearest_neighbours_Å": {"Sc–C": 2.25, "Sc–S": 2.55}, "neighbours": {"Sc1": "1 C at 2.25 Å, 2 S at 2.59 and 2.62 Å and 9 Sc at 3.15 to 3.36 Å", "Sc2": "1 C at 2.28 Å, 2 S at 2.55 and 2.81 Å and 10 Sc at 3.15 to 3.41 Å [1 more S at 3.58 Å]", "Sc3": "1 C at 2.31 Å, 3 S (1 at 2.61, 1 at 2.66 and 1 at 2.68 Å) and 9 Sc at 3.16 to 3.41 Å", "C": "6 Sc (2 at 2.25, 2 at 2.28 and 2 at 2.31 Å) [CSc₆ octahedron]", "S": "7 Sc at 2.55 to 2.81 Å"}, "lowest_mixture_of_other_formulas": [{"formula": "Sc3CS2", "space_group": "C2/m", "share_of_atoms": 0.667, "formation_energy_eV_per_atom": -1.777, "structure_is_by_analogy": true}, {"formula": "Sc", "share_of_atoms": 0.333}], "energy_above_that_mixture_meV_per_atom": 85}, "structure": {"cell": {"a": 5.953, "b": 6.445, "c": 10.041, "beta": 119.07}, "sites": [["Sc", "4e", 0.0717, 0.0377, 0.2406], ["Sc", "4e", 0.2185, 0.6943, 0.0728], ["Sc", "4e", 0.3659, 0.1867, 0.0554], ["C", "2a", 0, 0, 0], ["S", "4e", 0.3472, 0.1249, 0.788]], "relaxed_in": "r²SCAN", "before_relaxation": {"source": "a calculated one from the Alexandria database", "space_group": "P2_1/c", "cell": {"a": 5.97, "b": 6.454, "c": 10.073, "beta": 119.19}, "sites": [["Sc", "4e", 0.0732, 0.037, 0.2407], ["Sc", "4e", 0.2192, 0.6951, 0.0732], ["Sc", "4e", 0.3662, 0.1859, 0.0557], ["C", "2a", 0, 0, 0], ["S", "4e", 0.3454, 0.1244, 0.7877]]}}, "notes_on_the_results": {"notes": ["Through their 1 C and 2 S, Sc1 and Sc2 each share edges with 2 Sc, and corners with 13 Sc (Sc–C/S–Sc 74 to 180°). Through its 1 C and 3 S, Sc3 shares edges with 5 Sc, and corners with 13 Sc (Sc–C/S–Sc 77 to 180°).", "The magnetic order is undecided, since the lowest states are too close to rank with confidence. DFT often gives a metal weak moments that the real one lacks, so this one's may not be real."]}, "run_times": {"relaxation_and_ground_state": ["The learned potential PET-MAD, first guess at the structure, which DFT may not use (18 atoms): 16 s on 4 vCPUs (AMD EPYC).", "r²SCAN single point (18 atoms, 36 k-points, spin-polarised): 53 s on 4 vCPUs (Intel Xeon).", "r²SCAN single point, 12 runs (18 atoms): from 5 s (96 k-points, light settings) to 93 s (280 k-points, spin-polarised) on 16 vCPUs, summing to 8.2 min.", "r²SCAN relaxation, 3 runs (18 atoms): from 10 s (120 k-points, 5 steps) to 65 s (280 k-points, 5 steps) on 16 vCPUs, summing to 2.1 min.", "r²SCAN single point with band energies (18 atoms, 280 k-points, bands at 210 k-points, spin-polarised): 98 s on 16 vCPUs (Intel Xeon).", "Together these used 3.3 vCPU-hours."]}}